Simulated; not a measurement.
{"formula": "KI", "space_group": "Fm-3m", "property": "the electronic and static permittivities, Born charges and optical vibrations at Γ", "method": {"name": "the dielectric response, starting from the crystal as relaxed in HSEsol", "program": "our DFT code", "run_in": "HSEsol", "as_run": ["Our DFT code calculated the response to a field and the vibrations at Γ by perturbation theory in HSEsol, for the relaxed crystal."], "by_quantity": ["birefringence: HSEsol, of the electrons alone, at long wavelengths; in size", "refractive index: HSEsol, of the electrons alone, at long wavelengths"], "in_general": "Perturbation theory gives the electronic permittivity and, except in most magnets, the Born charges. Where it can't take the ground state's functional, another stands in. Harmonic vibrations give the ions' part. Against measurements, r²SCAN's electronic permittivity was typically 5% off (HSE06's 2%), at worst 31% high or 66% low, and the top frequency 3%. Across 120 crystals, r²SCAN's static permittivity was typically 4% off below 20, and 21% above. Our DFT code gives the electrons' response and force constants. A repeat uses VASP. Our own scripts take slopes where runs give only forces or Berry phases, impose symmetry and sum rules, find the modes, and apply Gonze and Lee's formulas."}, "notes": ["Our DFT code calculated the response to a field and the vibrations at Γ by perturbation theory in HSEsol, for the relaxed crystal."], "values": {"electronic_permittivity": 2.77, "static_permittivity": 5.2, "refractive_index": 1.665, "birefringence": 0, "lowest_optical_vibration_at_Γ_in_cm⁻¹": 99, "highest_vibration_at_Γ_without_the_longitudinal_shift_in_cm⁻¹": 99, "highest_vibration_at_Γ_with_the_longitudinal_shift_in_cm⁻¹": 136}, "structure": {"cell": {"a": 7.024}, "sites": [["K", "4a", 0, 0, 0], ["I", "4b", 0.5, 0.5, 0.5]], "relaxed_in": "HSEsol", "starting_structure": "a measured one from the Crystallography Open Database"}, "notes_on_the_results": {"notes": ["Electronic permittivity ε∞, with the ions held: 2.77. Well below the gap and above the vibrations, the mean gives a refractive index of 1.665.", "Born charges in e, as means over directions: K +1.13, I −1.13.", "Static permittivity, with the ions free and the cell held: 5.23. The ions' part comes from the vibration at 99 cm⁻¹, whose kinetic energy is 76% K and 24% I.", "Optical vibrations at Γ, without the longitudinal shift, in cm⁻¹: 99* (×3). Those marked * are infrared-active. With the field that a long polar wave brings, the highest frequency in any direction is 136 cm⁻¹."]}, "run_times": {"this_calculation": ["Our DFT code, HSEsol DFPT Γ-point phonons with their ground state (2 atoms, 5×5×5 k-mesh): 28 s on 16 vCPUs (Intel Xeon).", "Our DFT code, HSEsol single point (2 atoms, 3×3×3 k-mesh): 6 s on 16 vCPUs (Intel Xeon).", "Our DFT code, HSEsol DFPT permittivity and Born charges with their ground state (2 atoms, 3×3×3 k-mesh, 4×4×4 k-mesh for the field's response in a reduced basis, 3×3×3 k-mesh for the exact exchange in that response): 38 s on 16 vCPUs (Intel Xeon).", "Together these used 19 vCPU-minutes."]}}